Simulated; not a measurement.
{"material": "amorphous Si₈₀Mg₂₀ oxynitride with 16% N", "nominal_atomic_percent": {"Mg": 7.5, "N": 10.0, "O": 52.5, "Si": 30.0}, "how_its_cells_were_made": "The learned potential PET-MAD-S 1.6 cooled 6 melts of about 100 atoms (starting temperature 3900 to 4300 K) at 85 to 94 K/ps, with its pressure corrected to DFT's, to 45% of their starting temperature, and then to 300 K in a few ps. VASP, in r²SCAN+rVV10 without spin, then relaxed each glass's atoms and volume at 0 K. Springs kept the hot anions from pairing. So fast a quench leaves more disorder than a real glass has, and the composition may really crystallise or unmix.", "cell": "Number 1 of 6. One cell's values scatter about the glass's.", "atoms_in_the_cell": {"Mg": 7, "N": 10, "O": 52, "Si": 30}, "structure": {"method": "A learned potential's quench, last relaxed in r²SCAN+rVV10 by our DFT code.", "cubic_cell_side_angstrom": 10.818, "positions_angstrom": {"Mg": [[5.28, 1.12, 3.16], [10.49, 0.19, 4.06], [3.56, 8.21, 7.44], [2.42, 0.25, 1.62], [4.8, 8.29, 3.94], [1.99, 5.27, 8.97], [7.29, 10.19, 5.24]], "N": [[9.96, 3.11, 8.76], [6.93, 8.17, 4.88], [7.3, 7.52, 10.36], [3.38, 5.24, 10.52], [3.66, 1.45, 7.29], [1.86, 3.37, 8.24], [9.51, 0.48, 2.23], [3.91, 9.92, 0.38], [7.17, 5.09, 1.3], [10.76, 5.95, 8.36]], "O": [[1.7, 0.1, 3.54], [5.59, 2.94, 6.04], [6.06, 5.4, 9.62], [2.63, 8.43, 3.83], [0.75, 8.34, 1.81], [9.15, 10.0, 5.73], [4.51, 0.78, 4.83], [7.41, 9.64, 8.56], [0.53, 2.16, 0.95], [2.58, 10.0, 6.08], [3.53, 1.83, 1.88], [3.43, 1.84, 10.03], [0.01, 8.67, 7.49], [7.2, 0.7, 3.83], [9.81, 4.12, 1.74], [9.5, 2.02, 4.24], [5.01, 8.55, 8.97], [4.66, 7.69, 5.95], [2.76, 6.69, 2.02], [7.69, 1.49, 8.59], [9.79, 7.26, 5.62], [7.97, 8.22, 2.25], [0.45, 9.25, 4.89], [10.27, 4.64, 4.82], [5.37, 0.27, 9.19], [8.61, 6.21, 3.65], [9.6, 0.84, 10.24], [9.44, 8.99, 0.31], [5.66, 1.02, 1.09], [5.27, 3.32, 0.18], [6.31, 5.56, 5.9], [0.58, 6.6, 3.67], [6.22, 0.41, 6.74], [0.43, 4.61, 10.51], [4.4, 4.79, 2.2], [5.98, 6.68, 3.04], [0.77, 8.15, 9.94], [7.73, 2.71, 2.39], [8.72, 5.26, 10.03], [2.19, 7.11, 8.04], [8.08, 3.59, 5.75], [1.03, 0.87, 7.74], [8.16, 2.91, 10.75], [6.26, 4.14, 3.79], [6.81, 9.78, 0.56], [1.77, 4.33, 1.84], [6.83, 7.35, 7.59], [0.74, 10.49, 0.57], [4.48, 3.76, 8.53], [2.99, 9.95, 8.51], [5.15, 9.83, 2.75], [10.67, 2.6, 6.31]], "Si": [[8.85, 2.1, 9.55], [6.56, 4.06, 5.39], [7.46, 7.36, 3.5], [6.21, 7.18, 6.09], [8.41, 1.43, 3.07], [3.07, 5.22, 1.35], [2.48, 0.24, 7.38], [10.11, 4.79, 9.3], [0.23, 8.92, 0.39], [10.15, 8.79, 6.03], [4.96, 1.45, 6.17], [0.51, 2.51, 7.8], [4.41, 2.0, 0.54], [7.31, 5.82, 10.54], [1.64, 7.46, 2.83], [6.71, 0.27, 8.32], [10.37, 0.83, 0.85], [8.27, 3.76, 1.3], [1.97, 9.75, 4.58], [0.46, 3.79, 1.08], [0.63, 7.45, 8.42], [9.6, 3.25, 5.32], [3.31, 2.62, 8.53], [5.93, 5.11, 2.53], [7.92, 8.64, 0.7], [6.66, 8.22, 8.92], [5.37, 10.19, 1.2], [4.76, 4.49, 9.96], [10.03, 6.18, 4.45], [4.25, 9.94, 9.59]]}}, "density": {"method": "The volume that VASP's r²SCAN+rVV10 gave after the learned potential's quench.", "known_error": "It was 4% from the measured density (root mean square) in 45 oxide glasses and dense films.", "g_per_cm3": 2.6}, "thermal_conductivity": {"method": "Calculated by the harmonic theory of Allen and Feldman, in r²SCAN+rVV10 without spin, by our plane-wave PAW DFT code. That relaxed the cell's atoms again at its volume, to 0.003 eV/Å, and found its force constants by perturbation theory, at 500 eV and Γ. They were interpolated to 4×4×4 wavevectors, with the long-ranged forces of the Born charges. A mode's diffusivity sums its couplings to the others by the heat flux, and we gave that sum's delta function a Gaussian's standard deviation of 1.5 meV, which is four spacings of the lower half of the modes. The modes have Bose–Einstein statistics, and the structure is frozen at every temperature. Anharmonicity, the long free paths of sound waves, any electrons' heat and a film's interfaces are left out.", "known_error": "It usually reads low, and it failed its check on films. For about 55 bulk oxide glasses at room temperature, it gave a median 0.8 of the measured value, and 0.65 to 1.1 for eight in ten. About a quarter of those were measured as diffusivities, which we multiplied by our own heat capacities. For 19 oxide and nitride films the median was 0.8 too, but that range was 0.5 to 1.6, and it predicted the changes between one laboratory's films no better than assuming none. In–Zn and In–Ga–Zn oxides read 0.45 to 0.75, and no oxide of Hf or Zr could be checked. Other temperatures are nearly unchecked, and the cold values can be much lower still, as Si₃N₄'s was at 100 K.", "at_300_k_w_per_m_k": 1.04, "along_x_y_and_z_at_300_k_w_per_m_k": [0.985, 1.09, 1.06], "by_temperature_w_per_m_k": {"100 K": 0.484, "150 K": 0.7, "200 K": 0.853, "250 K": 0.962, "300 K": 1.04, "400 K": 1.15, "500 K": 1.22, "600 K": 1.27}}, "dielectric_response": {"method": "Perturbation theory in r²SCAN+rVV10 by our DFT code, on a shifted 2×2×2 mesh, with the ions' part from the harmonic modes at Γ. One soft mode can dominate that part in a cell.", "known_error": "These weren't themselves checked against measurements. In 356 oxide cells both constants were a median 2% above those of a method in VASP, whose static constant erred by about 25% against measured oxides. That one was 1.6 to 1.8 times too high for five of nine films with much La or Zr, and only 0.4 to 0.6 of the four highest measured constants, those of Nb₂O₅, SrTa₂O₆, LaLuO₃ and a bismuth borate.", "electronic_dielectric_constant": 2.58, "static_dielectric_constant": 5.59, "mean_born_charges_e": {"Mg": 2.02, "N": -2.0, "O": -1.74, "Si": 3.21}}, "run_times": ["r²SCAN+rVV10 relaxation, perturbation theory with a field and Allen–Feldman sums in our DFT code (99 atoms): 337 s on 16 vCPUs (AMD EPYC)."]}